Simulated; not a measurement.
{"formula": "C16H14N2O4", "space_group": "P-1", "property": "orbital make-up of the electronic states", "method": {"name": "r²SCAN+rVV10, with Löwdin's projections of the states", "program": "our DFT code", "known_error": "In our tests on 61 crystals, our DFT code and VASP agreed within 0.05 eV on a centre and 1 point on a share nine times in ten, but another choice of orbitals often changes a share by 10 to 60% of itself, and typically moves a centre by 0.1 eV, or by 0.3 for an early metal's d and 0.7 for a metal's p."}, "notes": ["Our DFT code projects the states on free atoms' orbitals, made orthogonal by Löwdin's method, and our own script averages over energy, so counts and shares are approximate.", "A shell's centre is the mean energy of the middle 80% of its filled states, over all its element's atoms, and its marks are the means around their 10% and 90% points. Its count includes its share of the bonds, so a formally empty shell has one too.", "What a shell has below the lowest energy that is counted, as in the 2s bands of N, O and F, is left out, so its count can be short.", "Energies are from the valence-band top, and states are counted down to −12 eV. A shell may have gaps between its marks, so its centre is a mean and needn't be a level. Weight in a distant band can pull a mark far out, and the centre too.", "The shares of the highest filled and the lowest empty state are means over any states that are degenerate with them. Those within 0.3 eV can differ, since a flatter band nearby can outweigh that state.", "The rest of the states lies in shells that aren't named, such as most elements' outer s, or in no orbital, as between the atoms.", "The remaining notes are on the crystal's structure and ground state.", "In a crystal of molecules, the gap in r²SCAN+rVV10 was typically 35 to 45% narrower than by G₀W₀ in our tests."], "structure": {"cell": {"a": 5.899, "b": 7.501, "c": 8.096, "alpha": 93.99, "beta": 93.9, "gamma": 113.04}, "sites": [["C", "2i", 0.0012, 0.217, 0.4082], ["C", "2i", 0.0793, 0.951, 0.5213], ["C", "2i", 0.166, 0.6881, 0.6409], ["C", "2i", 0.2212, 0.2701, 0.9824], ["C", "2i", 0.295, 0.1335, 0.0476], ["C", "2i", 0.4417, 0.8288, 0.1692], ["C", "2i", 0.4637, 0.0766, 0.9693], ["C", "2i", 0.4749, 0.3068, 0.7737], ["H", "2i", 0.0891, 0.3152, 0.0409], ["H", "2i", 0.1928, 0.2857, 0.3818], ["H", "2i", 0.1801, 0.4798, 0.7723], ["H", "2i", 0.2186, 0.0722, 0.1581], ["H", "2i", 0.2723, 0.0178, 0.4966], ["H", "2i", 0.3081, 0.8607, 0.2371], ["H", "2i", 0.4579, 0.6229, 0.3361], ["O", "2i", 0.0611, 0.5461, 0.7341], ["O", "2i", 0.3774, 0.7358, 0.6018], ["N", "2i", 0.3063, 0.3537, 0.8463]], "relaxed_in": "r²SCAN+rVV10", "starting_structure": "a measured one from the Crystallography Open Database"}, "values": {"filled_shells": {"C 2p": {"electrons_per_atom": 2.7, "centre_eV": -4.7, "lower_mark_eV": -9.5, "upper_mark_eV": -0.8}, "H 1s": {"electrons_per_atom": 0.7, "centre_eV": -5.69, "lower_mark_eV": -9.8, "upper_mark_eV": -2.7}, "O 2p": {"electrons_per_atom": 4.7, "centre_eV": -3.19, "lower_mark_eV": -7.6, "upper_mark_eV": -0.4}, "N 2p": {"electrons_per_atom": 3.6, "centre_eV": -3.93, "lower_mark_eV": -9.7, "upper_mark_eV": -0.8}}, "shares_within_0.3_eV_of_the_valence_band_top_percent": {"C 2p": 57, "O 2p": 40, "N 2p": 1, "H 1s": 1, "the rest": 1}, "shares_within_0.3_eV_of_the_conduction_band_bottom_percent": {"C 2p": 75, "O 2p": 13, "N 2p": 9, "the rest": 3}, "shares_of_the_highest_filled_state_percent": {"C 2p": 78, "O 2p": 19, "N 2p": 2, "the rest": 1}, "shares_of_the_lowest_empty_state_percent": {"C 2p": 75, "N 2p": 12, "O 2p": 9, "the rest": 3}}, "ground_state": {"method": "r²SCAN+rVV10", "program": "our DFT code", "energy_above_hull_meV_per_atom": 215, "magnetic_order": "none"}, "notes_on_the_results": {"notes": ["The remaining notes are on the crystal's structure and ground state.", "Its volume ends 7% smaller than in the measured structure from which it began. The calculation leaves out thermal and zero-point expansion."]}, "run_times": {"this_property": ["Our DFT code, r²SCAN+rVV10 single point with density of states (36 atoms, 60 k-points, 616-point k-mesh for the density of states): 41 s on 16 vCPUs (AMD EPYC)."]}}